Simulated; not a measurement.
{"formula": "Nd(S2O7)(HSO4)", "space_group": "P2_1/c", "property": "electric field gradients and quadrupole couplings", "method": {"name": "r²SCAN", "program": "our DFT code", "known_error": "In our tests on 74 crystals, 83 quadrupole couplings of various elements lay typically 10% from the measured ones, and within 25% four times in five, though small ones can be far off."}, "notes": ["The gradients are for atoms at rest. Vzz is the tensor's principal value of largest size. A coupling is the size of eQVzz/h, for the isotope's tabulated quadrupole moment Q (Stone, IAEA, INDC(NDS)-0833, 2021). A site's number counts its element's sites in the structure's order.", "Our tests had no ²H. Where water or a CH₃, NH₃ or NH₄ group turns, a measured coupling is an average, and can be far smaller.", "Any hyperfine field from the 4f moments of Nd is left out.", "The remaining notes are on the crystal's structure and ground state.", "Nd is calculated as trivalent, with its 4f electrons held in the core, so their moment and levels are left out. Its PAW file is pslibrary's, regenerated with an added f projector that was set by agreement with VASP.", "The gap in r²SCAN is usually too narrow, but the 4f levels that are left out, above all Pr's and Tb's, can really lie inside a wide gap, and make the real one narrower still."], "caution": "Some of these results are doubtful; see the notes after them.", "structure": {"cell": {"a": 8.575, "b": 10.596, "c": 11.906, "beta": 125.91}, "sites": [["Nd", "4e", 0.2427, 0.1719, 0.2248], ["H", "4e", 0.256, 0.5781, 0.3163], ["S", "4e", 0.1538, 0.0581, 0.8899], ["S", "4e", 0.2276, 0.688, 0.0816], ["S", "4e", 0.3541, 0.0601, 0.5745], ["O", "4e", 0.0372, 0.5012, 0.6827], ["O", "4e", 0.0907, 0.7299, 0.4696], ["O", "4e", 0.1512, 0.1625, 0.8095], ["O", "4e", 0.1725, 0.6458, 0.1686], ["O", "4e", 0.2208, 0.5642, 0.9957], ["O", "4e", 0.2318, 0.0938, 0.0316], ["O", "4e", 0.2527, 0.1321, 0.6161], ["O", "4e", 0.2971, 0.5422, 0.4071], ["O", "4e", 0.3559, 0.1183, 0.4656], ["O", "4e", 0.4239, 0.735, 0.1564], ["O", "4e", 0.4603, 0.5149, 0.8093]], "relaxed_in": "r²SCAN", "starting_structure": "a calculated one from the Materials Project"}, "values": {"sites": {"Nd": {"Vzz_1e21_V_per_m2": null}, "H": {"Vzz_1e21_V_per_m2": 2.93, "asymmetry": 0.15, "isotope": "2H", "quadrupole_coupling_size_MHz": 0.203, "highest_NQR_line_MHz": 0.16}, "S1": {"Vzz_1e21_V_per_m2": 3.42, "asymmetry": 0.07, "isotope": "33S", "quadrupole_coupling_size_MHz": 5.74, "highest_NQR_line_MHz": 2.87}, "S2": {"Vzz_1e21_V_per_m2": 7.53, "asymmetry": 0.13, "isotope": "33S", "quadrupole_coupling_size_MHz": 12.6, "highest_NQR_line_MHz": 6.34}, "S3": {"Vzz_1e21_V_per_m2": 7.18, "asymmetry": 0.07, "isotope": "33S", "quadrupole_coupling_size_MHz": 12.0, "highest_NQR_line_MHz": 6.03}, "O1": {"Vzz_1e21_V_per_m2": 13.8, "asymmetry": 0.13, "Vzz_axis": "towards a neighbouring S", "isotope": "17O", "quadrupole_coupling_size_MHz": 8.52, "highest_NQR_line_MHz": 2.55}, "O2": {"Vzz_1e21_V_per_m2": 13.6, "asymmetry": 0.22, "Vzz_axis": "towards a neighbouring S", "isotope": "17O", "quadrupole_coupling_size_MHz": 8.42, "highest_NQR_line_MHz": 2.5}, "O3": {"Vzz_1e21_V_per_m2": 13.8, "asymmetry": 0.1, "Vzz_axis": "towards a neighbouring S", "isotope": "17O", "quadrupole_coupling_size_MHz": 8.53, "highest_NQR_line_MHz": 2.55}, "O4": {"Vzz_1e21_V_per_m2": 13.1, "asymmetry": 0.15, "Vzz_axis": "towards a neighbouring S", "isotope": "17O", "quadrupole_coupling_size_MHz": 8.14, "highest_NQR_line_MHz": 2.43}, "O5": {"Vzz_1e21_V_per_m2": 17.1, "asymmetry": 0.81, "Vzz_axis": "at 29° to its shortest bond (to S)", "isotope": "17O", "quadrupole_coupling_size_MHz": 10.6, "highest_NQR_line_MHz": 2.89}, "O6": {"Vzz_1e21_V_per_m2": 13.8, "asymmetry": 0.08, "Vzz_axis": "towards a neighbouring S", "isotope": "17O", "quadrupole_coupling_size_MHz": 8.57, "highest_NQR_line_MHz": 2.57}, "O7": {"Vzz_1e21_V_per_m2": 13.5, "asymmetry": 0.22, "Vzz_axis": "towards a neighbouring S", "isotope": "17O", "quadrupole_coupling_size_MHz": 8.37, "highest_NQR_line_MHz": 2.49}, "O8": {"Vzz_1e21_V_per_m2": 15.4, "asymmetry": 0.86, "Vzz_axis": "at 47° to the line to its nearest atom, an H", "isotope": "17O", "quadrupole_coupling_size_MHz": 9.55, "highest_NQR_line_MHz": 2.58}, "O9": {"Vzz_1e21_V_per_m2": 13.6, "asymmetry": 0.26, "Vzz_axis": "towards a neighbouring S", "isotope": "17O", "quadrupole_coupling_size_MHz": 8.4, "highest_NQR_line_MHz": 2.49}, "O10": {"Vzz_1e21_V_per_m2": 13.6, "asymmetry": 0.15, "Vzz_axis": "towards a neighbouring S", "isotope": "17O", "quadrupole_coupling_size_MHz": 8.4, "highest_NQR_line_MHz": 2.51}, "O11": {"Vzz_1e21_V_per_m2": 13.4, "asymmetry": 0.23, "Vzz_axis": "towards a neighbouring S", "isotope": "17O", "quadrupole_coupling_size_MHz": 8.29, "highest_NQR_line_MHz": 2.46}}}, "ground_state": {"method": "r²SCAN", "program": "our DFT code", "energy_above_hull_meV_per_atom": 0, "magnetic_order_without_4f_moments": "none"}, "notes_on_the_results": {"notes": ["In 10²¹ V/m², Vzz comes out as −3.21 (asymmetry 0.43) at Nd. That isn't given as a value, since the 4f electrons are frozen as a round shell, which leaves out their own gradient.", "By Löwdin's projections, O5's p orbital along the axis of Vzz holds 1.36 electrons, and the two across it 1.77 each on average; O6's p orbital along the axis of Vzz holds 1.45 electrons, and the two across it 1.78 each on average; O8's p orbital along the axis of Vzz holds 1.38 electrons, and the two across it 1.79 each on average. These counts move charge from anions to cations, so they compare only between sites with like neighbours, and to about 0.03 electron. In our tests such counts followed large changes of a gradient, but not always those of about 10%.", "Where the asymmetry is near 1, Vzz's sign and axis say little."]}, "run_times": {"this_property": ["Our DFT code, r²SCAN single point with electric field gradients (64 atoms, 48 k-points): 33 s on 16 vCPUs (AMD EPYC).", "Our DFT code, r²SCAN single point (64 atoms, 48 k-points): 63 s on 16 vCPUs (AMD EPYC).", "Together these used 26 vCPU-minutes."]}}